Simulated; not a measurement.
{"material": "amorphous Ta₅₈Mg₂₄Al₁₀Si₈ oxide", "family": "amorphous high-κ oxides", "design": {"base": "Ta", "second": "Al", "second_percent": 10, "third": "Si", "third_percent": 8, "fourth": "Mg", "fourth_percent": 24, "nitrogen": 0}, "nominal_atomic_percent": {"Al": 3.33, "Mg": 8.0, "O": 66.67, "Si": 2.67, "Ta": 19.33}, "method": "The learned potential PET-MAD-S 1.6 cooled 6 melts of about 100 atoms (starting temperature 3900 to 4500 K) at 86 to 98 K/ps, with its pressure corrected to DFT's, to 45% of their starting temperature, and then to 300 K in a few ps. r²SCAN+rVV10 then relaxed each glass's atoms and volume at 0 K. Springs kept the hot anions from pairing. So fast a quench leaves more disorder than a real glass has, and the composition may really crystallise or unmix. VASP then calculated the cells in r²SCAN+rVV10 at one k-point, without spin. A cell counts as relaxed if no force is over 0.15 eV/Å. A learned potential proposes how the ions follow a strain or a field, and directions in which it slides are pinned. That can leave one cell's modulus a fifth too high. The moduli are Voigt's averages, an upper bound. Neighbours are counted within 1.32 times the cation's usual distance to its three nearest anions, and their means are over the cations. The mean bond length averages each kind of bond's median. The formation energy is from the elements' crystals and molecules, whose runs had their own cutoff and k-meshes, with no correction. The electrons' responses are plain r²SCAN's. The spectrum is of independent electrons on a finer mesh, with the empty bands raised by HSE06's shift. Tauc's line is fitted where α is 30,000 to 200,000 per cm, and no gap is given where it ends well below the cells' lowest transitions. The index is at 633 nm, from ε∞ in a finite field, with that spectrum's dispersion.", "check_against_measurements": {"summary": "Against measurements on dense films and bulk glasses of oxides and oxynitrides, this method's mean error, and its root-mean-square error in a change, were: density 1% low and 5% (45 cases); Young's modulus 18% low and 21% (29 cases); index 1% high and 3% (34 cases); dielectric constant κ 3% low and 37% (76 cases); Tauc gap 13% low and 23% (31 cases, and 1 with no value). Over amorphous materials of all sorts, they were 1% high and 2% for 50 bond lengths, and 1% high and 13% for 53 coordination numbers. No formation energy or thermal conductivity was compared.", "properties": {"density": {"bar": "met", "least_change_taken_as_resolved": "12%"}, "Young's modulus": {"bar": "missed, with an error in a change of 21% (23% among films), against a bar of 11% and 64% for predicting no change", "least_change_taken_as_resolved": "26%"}, "refractive index": {"bar": "missed, with an error in a change of 4.1% among films, against a bar of 3.5% and 19% for predicting no change", "least_change_taken_as_resolved": "7%"}, "dielectric constant κ": {"bar": "missed, with an error in a change of 37% (45% among films), against a bar of 15% and 90% for predicting no change", "least_change_taken_as_resolved": "57%"}, "Tauc gap": {"bar": "missed, with an error in a change of 23%, against a bar of 9% and 39% for predicting no change", "least_change_taken_as_resolved": "26%"}, "mean bond length": {"bar": "missed, with an error in a change of 2.7% among films, against a bar of 2% and 22% for predicting no change", "least_change_taken_as_resolved": "4%"}, "mean coordination number": {"bar": "missed, with an error in a change of 13% (15% among films), against a bar of 10% and 69% for predicting no change", "least_change_taken_as_resolved": "17%"}}}, "density_g_per_cm3": {"mean": 6.245, "standard_error": 0.129, "cells": 6}, "youngs_modulus_gpa": {"mean": 96.347, "standard_error": 3.292, "cells": 5}, "refractive_index": {"mean": 1.917, "standard_error": 0.026, "cells": 4}, "static_dielectric_constant": {"mean": 12.468, "standard_error": 0.888, "cells": 4}, "tauc_gap_ev": {"mean": 4.922, "standard_error": 0.046, "cells": 4}, "mean_coordination": {"mean": 5.31, "standard_error": 0.039, "cells": 6}, "mean_bond_length_angstrom": {"mean": 1.951, "standard_error": 0.003, "cells": 6}, "formation_energy_ev_per_atom": {"mean": -3.04, "standard_error": 0.008, "cells": 6}, "reuss_lower_bound_on_youngs_modulus_gpa": 82.146, "neighbours": {"Al": {"O": {"number": 4.45, "median_distance_angstrom": 1.786}}, "Mg": {"O": {"number": 5.25, "median_distance_angstrom": 2.051}}, "O": {"Al": {"number": 0.222, "median_distance_angstrom": 1.786}, "Mg": {"number": 0.63, "median_distance_angstrom": 2.051}, "Si": {"number": 0.16, "median_distance_angstrom": 1.631}, "Ta": {"number": 1.642, "median_distance_angstrom": 1.966}}, "Si": {"O": {"number": 4.0, "median_distance_angstrom": 1.631}}, "Ta": {"O": {"number": 5.664, "median_distance_angstrom": 1.966}}}, "spectrum": {"note": "Near and below the gap it includes the defect states that so fast a quench leaves.", "photon_energy_ev": [3.9, 4.4, 4.9, 5.4, 5.9, 6.4, 6.9, 7.4, 7.9], "epsilon_2": [0.0, 0.0, 0.028, 0.401, 1.564, 2.871, 3.991, 4.427, 4.157]}, "notes_on_the_results": {"remarks": ["Cell 6 gave no elastic constants. They came out unstable, which this method's noise can cause.", "HSE06's highest filled and lowest empty levels at Γ, which may be a defect's, lie 4.63, 4.63, 4.99, 4.68 eV apart in the cells. It puts the six levels on each side of the gap 1.10 eV further apart, on average, than r²SCAN does.", "Tauc's line is fitted to the cells' mean r²SCAN spectrum of independent electrons, raised by that much, where α is 30,000 to 200,000 cm⁻¹. α first reaches 10,000 cm⁻¹ at 5.10 eV and 100,000 cm⁻¹ at 5.65 eV.", "The cells' own indices are 1.952, 1.969, 1.884, 1.861, and those cells' mean density is 6.144 g/cm³."]}, "run_times": ["melt and quench on the learned potential PET-MAD-S 1.6 (with VASP's single points, to correct its pressure), 6 runs (99 to 102 atoms): 6,257 to 7,816 s each on 4 vCPUs (AMD EPYC).", "r²SCAN+rVV10 relaxation in VASP, 6 runs (99 to 102 atoms): 350 to 1,030 s each on 16 vCPUs (AMD EPYC, Intel Xeon).", "r²SCAN response to a field in VASP, 4 runs (99 to 102 atoms): 1,308 to 3,914 s each on 16 vCPUs (AMD EPYC, Intel Xeon).", "r²SCAN+rVV10 force constants in VASP, 4 runs (99 to 102 atoms): 405 to 720 s each on 16 vCPUs (AMD EPYC, Intel Xeon).", "r²SCAN+rVV10 elastic constants in VASP, 5 runs (99 to 102 atoms): 676 to 1,273 s each on 16 vCPUs (AMD EPYC, Intel Xeon).", "HSE06 levels in VASP, 4 runs (99 to 102 atoms): 160 to 325 s each on 16 vCPUs (AMD EPYC, Intel Xeon).", "r²SCAN optical spectrum in VASP, 4 runs (99 to 102 atoms): 603 to 705 s each on 16 vCPUs (AMD EPYC).", "r²SCAN+rVV10 elastic constants in VASP, with no result: 643 s on 16 vCPUs (Intel Xeon)."]}